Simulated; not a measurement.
{"formula": "Co2S3", "space_group": "R-3c", "property": "Bader charges", "method": {"name": "r²SCAN, with Bader's analysis of the density", "program": "our DFT code", "known_error": "In our tests on over 100 crystals, our DFT code's and VASP's mean charges of an element differed by 0.01 e in the median, and by about 0.3 e at most, in perchlorates, where our DFT code's match a calculation with all the electrons."}, "notes": ["A Bader charge is not an oxidation state: in a salt it's usually smaller, and in an alloy it also counts how the atoms share the space.", "Our own script averages the atoms' charges, and gives any maximum of the density on a bond between two like atoms of a non-metal or metalloid to those atoms."], "caution": "The crystal's structure or ground state is in some doubt; see the notes after the results.", "structure": {"cell": {"a": 5.664, "c": 15.065}, "sites": [["Co", "12c", 0, 0, 0.1509], ["S", "18e", 0.303, 0, 0.25]], "relaxed_in": "r²SCAN", "starting_structure": "a calculated one from the Materials Project"}, "values": {"mean_charges_e": {"Co": 0.79, "S": -0.53}, "mean_basin_volumes_Å3": {"Co": 9.1, "S": 17.2}}, "ground_state": {"method": "r²SCAN", "program": "our DFT code", "energy_above_hull_meV_per_atom": 23, "magnetic_order": "none"}, "notes_on_the_results": {"notes": ["The remaining notes are on the crystal's structure and ground state.", "Learned potentials relaxed some other structures of this formula and put them higher, and DFT didn't calculate them, so one may still be lower.", "In r²SCAN, a gap as narrow as this crystal's is often half the real one, or less."]}, "run_times": {"this_property": ["Our DFT code, r²SCAN single point with Bader charges (10 atoms, 9×9×9 k-mesh): 29 s on 4 vCPUs (AMD EPYC)."]}}